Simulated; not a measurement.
{"material": "AgZn", "structure_type": "space group Pm-3m", "space_group": "Pm-3m (221)", "method": "Plane-wave PAW DFT, on a perfect, fully ordered crystal. r²SCAN, PBEsol and RPBE each relaxed it at 0 K within its space group, and searched its primitive cell for a lower electronic or magnetic state. Each keeps its own lattice. The main method is r²SCAN, whose lattice and moments any further method takes, with no such search. Spin–orbit coupling is left out unless it's named. The linearised Boltzmann equation was solved with harmonic phonons and their couplings from density-functional perturbation theory. It leaves out thermal expansion, anharmonicity, defects, and scattering by other electrons or by spins. A mean resistivity is that of the mean conductivity. A mean free path is the Fermi surface's ρλ over the resistivity, unless it's weighted by the current.", "lab_check": "This method missed its lab check. At room temperature the main method differed from the measured phonon-limited resistivities of 10 compounds by a factor of 1.6 on average (7 too low). Studies of one compound can differ by 70%. It differed from 16 less certain values, most of which include defects' resistance, by a factor of 1.9 on average (15 too low).", "conventional_cell_by_method": {"r²SCAN": {"a_A": 3.1412}, "PBEsol": {"a_A": 3.1175}, "RPBE": {"a_A": 3.2279}}, "primitive_cell_in_r²SCAN": {"vectors_A": [[3.1412, 0.0, 0.0], [0.0, 3.1412, 0.0], [0.0, 0.0, 3.1412]], "fractional_sites": [["Ag", 0.0, 0.0, 0.0], ["Zn", 0.5, 0.5, 0.5]]}, "by_method": {"r²SCAN": {"resistivity_uohm_cm": {"295 K": 5.37, "373 K": 6.83, "673 K": 12.4}, "at_295_K": {"mean_free_path_nm": 15.2, "current_weighted_mean_free_path_nm": 15.7}, "on_the_0_K_Fermi_surface": {"electron_phonon_coupling": 0.401, "transport_coupling": 0.434, "log_mean_phonon_meV": 9.04, "squared_plasma_energy_eV2": 93.4}}, "PBEsol": {"resistivity_uohm_cm": {"295 K": 5.23, "373 K": 6.66, "673 K": 12.1}, "at_295_K": {"mean_free_path_nm": 15.3, "current_weighted_mean_free_path_nm": 15.9}, "on_the_0_K_Fermi_surface": {"electron_phonon_coupling": 0.371, "transport_coupling": 0.414, "log_mean_phonon_meV": 9.1, "squared_plasma_energy_eV2": 91.1}}, "RPBE": {"resistivity_uohm_cm": {"295 K": 7.18, "373 K": 9.13, "673 K": 16.5}, "at_295_K": {"mean_free_path_nm": 11.8, "current_weighted_mean_free_path_nm": 12.2}, "on_the_0_K_Fermi_surface": {"electron_phonon_coupling": 0.489, "transport_coupling": 0.522, "log_mean_phonon_meV": 7.14, "squared_plasma_energy_eV2": 84.1}}, "r²SCAN with spin–orbit coupling": {"resistivity_uohm_cm": {"295 K": 5.45, "373 K": 6.94, "673 K": 12.6}, "at_295_K": {"mean_free_path_nm": 15.0, "current_weighted_mean_free_path_nm": 15.5}, "on_the_0_K_Fermi_surface": {"electron_phonon_coupling": 0.404, "transport_coupling": 0.438, "log_mean_phonon_meV": 9.02, "squared_plasma_energy_eV2": 92.8}}}, "mean_resistivity_at_295_K": {"range_across_methods_as_percent_of_their_mean": 34.0, "over_copper's_in_the_same_functional": {"r²SCAN": 3.24, "PBEsol": 3.22, "RPBE": 3.85, "r²SCAN with spin–orbit coupling": 3.29}}, "convergence_in_r²SCAN_at_295_K": {"meshes": {"electrons": [20, 20, 20], "phonons": [5, 5, 5], "scattering": [20, 20, 20]}, "compared_with": {"electrons": [28, 28, 28], "phonons": [7, 7, 7], "scattering": [28, 28, 28]}, "largest_change_of_the_resistivity_along_an_axis_percent": 0.8}, "run_times": ["r²SCAN relaxation of the crystal, with a search for lower electronic states, in the DFT code (2 atoms): 44 s on 32 vCPUs (Intel Xeon).", "PBEsol relaxation of the crystal, with a search for lower electronic states, in the DFT code (2 atoms): 21 s on 32 vCPUs (AMD EPYC 9755).", "RPBE relaxation of the crystal, with a search for lower electronic states, in the DFT code (2 atoms): 44 s on 32 vCPUs (Intel Xeon).", "r²SCAN phonons and phonon-limited resistivity, in the DFT code, 3 runs (2 atoms): 33 to 74 s each on one H100.", "PBEsol phonons and phonon-limited resistivity, in the DFT code, 2 runs (2 atoms): 44 to 49 s each on one H100.", "RPBE phonons and phonon-limited resistivity, in the DFT code, 2 runs (2 atoms): 48 to 58 s each on one H100.", "r²SCAN with spin–orbit coupling phonons and phonon-limited resistivity, in the DFT code, 2 runs (2 atoms): 48 to 93 s each on one H100."]}